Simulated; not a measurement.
{"formula": "Bi6SeO12", "space_group": "R-3", "property": "Bader charges", "method": {"name": "r²SCAN, with Bader's analysis of the density", "program": "our DFT code", "known_error": "In our tests on over 100 crystals, our DFT code's and VASP's mean charges of an element differed by 0.01 e in the median, and by about 0.3 e at most, in perchlorates, where our DFT code's match a calculation with all the electrons."}, "notes": ["Sites are numbered by element in the order of the structure's list, and are given only where an element's atoms differ by 0.05 e or more.", "A Bader charge is not an oxidation state: in a salt it's usually smaller, and in an alloy it also counts how the atoms share the space.", "Our own script averages the atoms' charges, and gives any maximum of the density on a bond between two like atoms of a non-metal or metalloid to those atoms.", "The values leave out spin–orbit coupling.", "The remaining notes are on the crystal's structure and ground state.", "With spin–orbit coupling a gap in r²SCAN is usually too narrow, so it needn't be nearer the real one than the gap without."], "values": {"mean_charges_e": {"Bi": 1.96, "Se": 2.83, "O": -1.21}, "charges_of_unlike_sites_e": {"O1": -1.17, "O2": -1.26}, "mean_basin_volumes_Å3": {"Bi": 18.9, "Se": 6.8, "O": 13.9}}, "structure": {"cell": {"a": 10.412, "c": 9.186}, "sites": [["Bi", "18f", 0.0471, 0.2372, 0.6597], ["Se", "3a", 0, 0, 0], ["O", "18f", 0.0363, 0.161, 0.8894], ["O", "18f", 0.0399, 0.203, 0.3922]], "relaxed_in": "r²SCAN", "starting_structure": "a calculated one from the Alexandria database"}, "ground_state": {"method": "r²SCAN", "program": "our DFT code", "energy_above_hull_meV_per_atom": 103, "magnetic_order": "none"}, "notes_on_the_results": {"notes": ["The remaining notes are on the crystal's structure and ground state.", "Without spin–orbit coupling, a wide gap in r²SCAN of an oxide of Bi is typically within about 10% of the measured edge of absorption."]}, "run_times": {"this_property": ["Our DFT code, r²SCAN single point with Bader charges (19 atoms, 144 k-points): 40 s on 4 vCPUs (Intel Xeon)."]}}